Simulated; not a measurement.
{"formula": "CrH2F2", "space_group": "C2/m", "property": "altermagnetism and spin splitting", "method": {"name": "r²SCAN+U+rVV10 (U = 1 eV on Cr)", "program": "dft", "known_error": "Its classing of a given order agreed with a second analysis for all 137 antiferromagnets in our tests, so it is as sure as the calculated order and structure."}, "notes": ["These values belong to the calculated collinear order, which may well not be the real one, and another order would have others.", "The remaining notes are on the crystal's structure and ground state.", "In our tests on five chlorides and bromides, the gap in r²SCAN with a U was up to 1.5 eV too narrow. We have tested no fluoride, whose gap may be several eV too narrow.", "r²SCAN+U+rVV10 can choose the wrong magnetic order, or give one to a crystal that really has none."], "caution": "The crystal's structure or ground state is in some doubt; see the notes after the results.", "values": {"is_altermagnet": false, "largest_spin_moment_within_a_sphere_μB": 3.11}, "structure": {"cell": {"a": 6.566, "b": 3.036, "c": 6.07, "beta": 99.43}, "sites": [["Cr", "2a", 0, 0, 0], ["H", "4i", 0.0574, 0, 0.5149], ["F", "4i", 0.3366, 0, 0.8499]], "relaxed_in": "r²SCAN+U+rVV10 (U = 1 eV on Cr)", "starting_structure": "a calculated one from the Alexandria database"}, "ground_state": {"method": "r²SCAN+U+rVV10", "program": "dft", "energy_above_hull_meV_per_atom": 78, "magnetic_order": "antiferromagnetic"}, "notes_on_the_results": {"notes": ["In the calculated order, spins are opposed in all of the Cr–Cr pairs at 3.04 Å and in half at 3.62 Å. The real crystal's pattern can be another.", "It isn't an altermagnet, since a translation takes one spin's atoms to the other's, which makes the two spins' bands the same at every k-point. None of the orders that were searched is one.", "The remaining notes are on the crystal's structure and ground state.", "The lowest calculated mixture of competing phases rests on the fitted energy of Cr, with which that metal's compounds are usually off by 0.1 eV for each of its atoms, and seldom by over 0.3. Alloys and other metal-rich compounds of Cr are left out in r²SCAN+U+rVV10, and one of them might lower the mixture."]}}